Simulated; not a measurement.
{"formula": "Na2Ca3PbO6", "space_group": "C2/m", "property": "band gap", "method": {"name": "HSE06, without phonons or spin–orbit coupling, but for the values that name the coupling", "program": "dft", "known_error": "In our tests on 150 semiconductors to which it gave 1 to 4 eV, HSE06 missed the measured gap by 0.3 eV on average, and was up to about 1 eV too narrow in ionic ones."}, "notes": ["The change that spin–orbit coupling makes to the gap is from HSE06 made self-consistent with it.", "Coordinates of k are in the reciprocal axes of the conventional cell."], "structure": {"cell": {"a": 5.866, "b": 10.13, "c": 5.709, "beta": 110.02}, "sites": [["Na", "4g", 0, 0.1661, 0], ["Ca", "2c", 0, 0, 0.5], ["Ca", "4h", 0, 0.3279, 0.5], ["Pb", "2b", 0, 0.5, 0], ["O", "4i", 0.2774, 0, 0.2462], ["O", "8j", 0.2397, 0.3446, 0.2527]], "relaxed_in": "r²SCAN", "starting_structure": "a calculated one from the Alexandria database"}, "values": {"band_gap_eV": 3.13, "gap_type": "indirect", "valence_top_at": "zone-boundary point k = (0, 0, 0.5)", "conduction_bottom_at": "Γ", "least_direct_gap_eV": 3.21, "least_direct_gap_at": "Γ", "band_gap_with_spin_orbit_eV": 3.14, "least_direct_gap_with_spin_orbit_eV": 3.22}, "ground_state": {"method": "r²SCAN", "program": "dft", "energy_above_hull_meV_per_atom": 25, "band_gap_eV": 2.22, "band_gap_with_spin_orbit_eV": 2.24, "magnetic_order": "none"}, "run_times": {"this_property": ["HSE06 single point with band energies, 2 runs (12 atoms, bands at 2 k-points): 9 s (3×3×3 k-mesh) and 16 s (4×4×4 k-mesh) on 16 vCPUs (Intel Xeon).", "HSE06+SOC single point with band energies (12 atoms, 3×3×3 k-mesh, bands at 2 k-points): 69 s on 16 vCPUs (Intel Xeon).", "Together these used 25 vCPU-minutes."]}}